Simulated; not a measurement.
{"fragment": "cyclo[C(CHCH3)CHCHCHCH]", "formula": "C7H8", "face": "NiAl(100)", "about": "Part of a network of reactions for the thermal atomic layer deposition of NiAl on itself. The slab was cut from the crystal at rev-vdW-DF2's lattice (a = 2.881 Å), and is 8.6 Å thick, with its lowest 57% of atoms held and Al outermost. In rev-vdW-DF2 its surface energy is 26% above that of the lowest face that was tried, (110), at chemical potentials midway between those of the film's equilibria with its two neighbouring solids. In rev-vdW-DF2's tests of this slab with Cl, CO and an adatom, a finer k-mesh than the energies' moved an energy of adsorption by up to 0.02 eV (1.4%), a wider cell (where the site was the same) by 0.007 eV (0.4%), and more held layers by 0.03 eV (1.9%), where the percentages are of those energies' mean size.", "method": "Plane-wave PAW DFT. rev-vdW-DF2 made the structures and vibrations, from starts that learned potentials proposed, and r²SCAN+rVV10, optB88-vdW and RPBE are single points on those structures. optB88-vdW is close kin to rev-vdW-DF2, so their agreement shows little, and RPBE has no dispersion, so it binds large fragments too weakly. A star marks what is adsorbed. Each fragment is alone in its cell on a clean face, where a film that grows is crowded and rough. Energies are electronic, with no zero-point energy unless they say so. The slab is Al48Ni36, with its lowest 48 atoms held, in a cell of 1.00 nm² by 25 Å, with a dipole correction. Its k-mesh is 2×2 shifted for structures and 3×3 shifted for energies, which are extrapolated from a Gaussian smearing of 0.2 eV. Each energy had a search for lower electronic states. rev-vdW-DF2's also tested for a magnet, and the other methods have spin only where it found one. Free molecules and solids were relaxed in rev-vdW-DF2 too, in cells and meshes of their own, and each method has one cutoff for them and the slab. Atoms count as bonded within 1.22 times the sum of their covalent radii plus 0.1 Å, and hollows of different stacking aren't told apart. Wavenumbers are with the slab held still, so by the reduced mass the stretch of a bond to one of its atoms is too low, by up to about half where that atom is much the lighter.", "search": "The learned potential PET-MAD relaxed 112 starts, which were made by docking it at random sites. It then tried 96 changes to the lowest. Another learned potential relaxed 144 more starts. DFT relaxed 4 of the proposed structures.", "known_errors": ["Against 9 binding energies of H, O and small molecules on Ru, Rh and Ir, derived from measurements, the mean absolute error was 0.33 eV (29% of the mean size) in rev-vdW-DF2, 0.49 (43%) in r²SCAN+rVV10, 0.33 (29%) in optB88-vdW and 0.29 (25%) in RPBE. In rev-vdW-DF2, all of them were too strong. RPBE's error is mostly that of NH₃ and two alkanes, which it binds too weakly or not at all. In rev-vdW-DF2, 7 differences between them of over 0.2 eV (0.61 on average) were 25% off, and 100% had the right sign. So rev-vdW-DF2 missed our pass mark (0.2 eV and 25%, with differences under 50% off and 85% right in sign). Trends between faces are barely tested. No measured case had a halogen, a precursor or a large ligand, or was on Mo or a compound.", "A random 75 early fragments were searched again, about three times as hard and from another seed. In rev-vdW-DF2 that found a state over 0.1 eV lower (3% of a mean formation energy) in 6 of them, by at most 0.8 eV. The larger ones among them had had about 50 to 65 starts on PET-MAD, where later ones have 112."], "adsorption_energy_eV": {"reaction": "cyclo[C(CHCH3)CHCHCHCH](g) → cyclo[C(CHCH3)CHCHCHCH]*", "rev-vdW-DF2": -3.37, "r²SCAN+rVV10": -3.67, "optB88-vdW": -3.36, "RPBE": -1.95, "range": "1.72 eV, 56% of their mean size (0.31 eV without RPBE)", "signs": "agree"}, "formation_energy_eV": {"reaction": "7 CH4(g) → cyclo[C(CHCH3)CHCHCHCH]* + 10 H2(g)", "rev-vdW-DF2": 4.91, "r²SCAN+rVV10": 5.67, "optB88-vdW": 4.85, "RPBE": 7.08, "range": "2.23 eV, 40% of their mean size (0.82 eV without RPBE)", "signs": "agree"}, "desorption": {"about": "Whole, by detailed balance with an ideal gas, assuming that every collision sticks with no barrier, on 15 sites a nm². It may react sooner. The adsorbate's atoms vibrate harmonically on a rigid slab, with imaginary modes and those under 50 cm⁻¹ raised to that, which understates the entropy of what is loosely bound.", "°C": [200, 300, 400], "rev-vdW-DF2_zero_point_change_on_adsorbing_eV": -0.01, "free_energy_of_adsorption_at_10_Pa_eV": {"rev-vdW-DF2": [-1.94, -1.65, -1.35], "r²SCAN+rVV10": [-2.24, -1.95, -1.65], "optB88-vdW": [-1.93, -1.64, -1.34], "RPBE": [-0.52, -0.23, 0.07]}, "log10_rate_constant_per_s": {"rev-vdW-DF2": [-16.8, -10.6, -6.3], "r²SCAN+rVV10": [-20.0, -13.2, -8.5], "optB88-vdW": [-16.7, -10.5, -6.2], "RPBE": [-1.7, 1.9, 4.3], "range": [18.3, 15.1, 12.8], "range_without_RPBE": [3.3, 2.7, 2.3]}}, "in_rev-vdW-DF2": {"bonded": "C to 1 Al (×5)", "bonds_to_the_slab_Å": {"C5–Al(s)": [2.14], "C8–Al(s)": [2.2], "C10–Al(s)": [2.43], "C12–Al(s)": [2.5], "C14–Al(s)": [2.25]}, "own_bonds_Å": {"C1–C5": 1.52, "C5–C7": 1.43, "C7–C8": 1.46, "C8–C10": 1.48, "C10–C12": 1.39, "C7–C14": 1.46, "C12–C14": 1.46}, "bader_charge_e": -1.61, "bader_charges_e": {"C1": 0.02, "C5": -0.45, "C7": -0.04, "C8": -0.46, "C10": -0.24, "C12": -0.17, "C14": -0.43}, "work_function_eV": {"clean": 4.22, "with_it": 3.61}, "largest_move_of_a_slab_atom_Å": 0.14, "wavenumbers_cm-1": "78 104 111 189 202 217 227 247 307 369 454 553 604 661 688 725 763 806 860 871 877 958 962 1001 1026 1045 1068 1151 1199 1250 1304 1338 1355 1420 1432 1446 1453 2900 2955 2966 2982 3023 3044 3096 3110", "poses_and_their_eV_above_it_on_the_structures_mesh": [["C to 1 Al (×5)", 0.0], ["C to 1 Al (×6)", 0.19], ["C to 1 Al (×6)", 0.22], ["C to 1 Al (×4)", 0.49]], "structure_Å": "C1 0.00 0.00 2.88; H2 -0.07 0.13 3.97; H3 0.14 -1.08 2.68; H4 0.92 0.51 2.54; C5 -1.24 0.53 2.18; H6 -2.14 -0.06 2.41; C7 -1.50 1.93 2.21; C8 -2.81 2.54 2.10; H9 -3.65 2.09 2.65; C10 -2.58 4.00 2.22; H11 -3.36 4.74 2.38; C12 -1.22 4.24 2.27; H13 -0.75 5.21 2.44; C14 -0.48 2.98 2.17; H15 0.48 2.85 2.67; Al(s) -1.18 0.47 0.05; Al(s) -3.55 2.20 0.06; Al(s) -2.04 4.60 -0.07; Al(s) 0.32 2.97 0.07"}, "run_times": ["a search for a fragment's poses with the learned potential PET-MAD (99 atoms): 679 s on 16 vCPUs (AMD EPYC).", "relaxations with a learned potential, and not DFT (99 atoms): 18 s on one shared H100.", "rev-vdW-DF2 relaxation of a slab, 5 runs (84 to 99 atoms): 53 to 128 s each on 16 vCPUs (AMD EPYC, Intel Xeon).", "rev-vdW-DF2 single point on a slab, with a search for lower electronic states, 3 runs (84 to 99 atoms): 25 to 813 s each on 16 vCPUs (AMD EPYC, Intel Xeon).", "r²SCAN+rVV10 single point on a slab, with a search for lower electronic states, 2 runs (84 to 99 atoms): 126 to 214 s each on 16 vCPUs (AMD EPYC, Intel Xeon).", "optB88-vdW single point on a slab, with a search for lower electronic states, 2 runs (84 to 99 atoms): 37 to 41 s each on 16 vCPUs (AMD EPYC).", "RPBE single point on a slab, with a search for lower electronic states, 2 runs (84 to 99 atoms): 43 to 58 s each on 16 vCPUs (Intel Xeon).", "rev-vdW-DF2 force constants of an adsorbate by finite differences in the DFT code, 3 runs (99 atoms): 335 to 477 s each on 16 vCPUs (AMD EPYC, Intel Xeon)."]}